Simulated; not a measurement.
{"formula": "C6H4CsNO3", "space_group": "P2_1/c", "property": "point defect", "of": {"defect": "C vacancy", "site": ["C", "4e", 0.4906, 0.0041, 0.6632]}, "method": {"name": "HSE06 supercell at one k-point, with the atoms held where r²SCAN+rVV10 left them after a search in PBEsol, and corrected for its size", "program": "VASP 6.6.1, with our DFT code for the band gap and the permittivities, and pydefect 0.10.1 for the correction"}, "notes": ["Only the nearest neighbours are listed, so longer bonds may be left out.", "The remaining notes are on the crystal's structure and ground state.", "The gap in r²SCAN+rVV10 is typically 20 to 30% too narrow, by our tests."], "caution": "Some of these results are doubtful; see the notes after them.", "values": {"host_band_gap_eV": 3.77, "stable_charges": [1, 0], "transition_levels": [{"charges": "+1/0", "above_valence_band_eV": 0.99, "below_conduction_band_eV": 2.79}]}, "structure": {"cell": {"a": 8.124, "b": 7.637, "c": 11.691, "beta": 91.81}, "sites": [["Cs", "4e", 0.0095, 0.1448, 0.1293], ["C", "4e", 0.2112, 0.6348, 0.1298], ["C", "4e", 0.2638, 0.1539, 0.3862], ["C", "4e", 0.337, 0.0095, 0.3405], ["C", "4e", 0.3615, 0.2038, 0.93], ["C", "4e", 0.397, 0.6327, 0.1226], ["C", "4e", 0.4906, 0.0041, 0.6632], ["O", "4e", 0.1438, 0.4945, 0.1576], ["O", "4e", 0.1415, 0.7204, 0.6112], ["O", "4e", 0.3035, 0.0677, 0.9731], ["N", "4e", 0.4704, 0.7235, 0.5788], ["H", "4e", 0.131, 0.1659, 0.3904], ["H", "4e", 0.2613, 0.5952, 0.8044], ["H", "4e", 0.3979, 0.6213, 0.5483], ["H", "4e", 0.4294, 0.1172, 0.6975]], "relaxed_in": "r²SCAN+rVV10", "starting_structure": "a measured one from the Crystallography Open Database"}, "ground_state": {"method": "r²SCAN+rVV10", "program": "our DFT code", "energy_above_hull_meV_per_atom": 153, "magnetic_order": "none"}, "notes_on_the_results": {"notes": ["Charges from +2 to −2 were calculated, in a supercell of 120 atoms whose images lie 11.1 Å apart. There, at one mean-value k-point, away from Γ, VASP relaxed ten defect structures with PBEsol, and then, with r²SCAN+rVV10, the best at each charge that the defect held. A relaxation stops, often at its first step in the second functional, once it is predicted to gain under 4 meV more in the first or 8 meV in the second, and that gain is counted. One that runs out of steps may have up to 50 meV left. The size correction (after Kumagai and Oba) uses a static permittivity of 4.3 to 4.7 by axis. Of two sites it is on the one that is lowest at a charge of 0, by 2.98 eV in PBEsol. Its other charges were started only there, and on another site its levels may differ. Of the six sites that C has, only three were calculated.", "VASP then ran HSE06 on two of the defect's structures and on the perfect cell, with the atoms held. Those are the states that were stable in r²SCAN or might become so, and the hybrid hasn't tested any other charge. The valence-band top is the perfect cell's highest level, moved by r²SCAN's step from its k-point to the true top, and the gap of 3.8 eV is HSE06's by our DFT code.", "As the Fermi level rises through the gap, the defect's charge goes from +1 to 0. (+1/0) lies 0.99 eV above the valence-band top and 2.79 eV below the conduction-band bottom. No negative state was found to be stable in the gap.", "Counting from the valence-band top, the study from r²SCAN+rVV10's energies, in the same gap, has (+1/0) at 0.96 eV.", "At a charge of 0, one H atom nearby moves 1.3 Å towards the site, and then has 1 C at 1.09 Å, while one other H atom moves 0.8 Å away from the site, and 4 atoms have between them formed 1 H–O bond of 0.97 Å and 1 C–C bond of 1.41 Å. At a charge of +1, with one unpaired electron and 71% of the atoms' spin on two C and one O, one H atom nearby moves 1.3 Å towards the site, and then has 1 C at 1.08 Å, while 2 other H atoms move 0.7 to 0.9 Å, and 4 atoms have between them formed 1 H–O bond of 0.97 Å and 1 C–C bond of 1.43 Å.", "It didn't settle on every site, so a lower one may have been missed.", "HSE06 often makes so wide a gap too narrow, by a few tenths of an eV or, in the widest, by over 2 eV, so levels may lie further from one edge or both than is given, and one just inside the true gap may be missed.", "The remaining notes are on the crystal's structure and ground state.", "Its volume ends 5% smaller than in the measured structure from which it began."], "on_the_method": {"known_error": "This sort of defect wasn't checked systematically, but donors' levels deeper than 0.1 eV were 0.3 eV from measured ones on average, and anion vacancies' 0.5 eV."}}, "run_times": {"this_property": ["Our DFT code, r²SCAN single point, 2 runs (60 atoms): 10 s (18 k-points) and 18 s (60 k-points) on 16 vCPUs (AMD EPYC).", "Our DFT code, r²SCAN single point with band energies, 4 runs (60 atoms): from 11 s (24 k-points, bands at 4 k-points) to 26 s (18 k-points, bands at 48 k-points) on 16 vCPUs (AMD EPYC), summing to 69 s.", "Our DFT code, HSE06 single point with band energies (60 atoms, 18 k-points, bands at 4 k-points): 5.3 min on 32 vCPUs (AMD EPYC).", "Our DFT code, r²SCAN DFPT Γ-point phonons, permittivity and Born charges with their ground state (60 atoms, 18 k-points, further k-points of its own for the field's response): 2.7 min on 16 vCPUs (AMD EPYC).", "pydefect, finite-size charge corrections, 10 runs: 2 to 3 s each on 4 vCPUs (AMD EPYC), summing to 26 s.", "Its runs, timed or not, include those on the perfect crystal, and the semilocal search for the defect's structures."]}}